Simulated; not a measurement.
{"formula": "Rb2ThF6", "space_group": "P-62m", "property": "point defect", "of": {"defect": "Rb on Th's site"}, "method": {"name": "r²SCAN supercell at one k-point, searched from several starting structures in PBEsol, corrected for its size, and set against HSE06's band edges", "program": "VASP 6.6.1, with our DFT code for the band edges and the permittivity, and pydefect 0.10.1 for the correction"}, "notes": ["Charges from +3 to −3 were calculated, in a supercell of 54 atoms whose images lie 10.3 Å apart. There, at one mean-value k-point, away from Γ, VASP relaxed 31 defect structures with PBEsol, and then, with r²SCAN, the best at each charge that the defect held. A relaxation stops, often at its first step in the second functional, once it is predicted to gain under 4 meV more in the first or 8 meV in the second, and that gain is counted. One that runs out of steps may have up to 50 meV left. The size correction (after Kumagai and Oba) uses a static permittivity of 5.9 to 11.5 by axis.", "The band edges are HSE06's, by our DFT code, 8.7 eV apart. Aligned by the mean electrostatic potential, HSE06's valence-band top lies 1.05 eV below r²SCAN's, and its conduction-band bottom 0.54 eV above r²SCAN's, whose gap is 7.13 eV with the supercell's settings. These values leave out spin–orbit coupling, which narrows the ground state's gap by 0.04 eV. Unless it is said below, a deep level stays put while those edges move, so its depth changes by that edge's shift.", "Only the nearest neighbours are listed, so longer bonds may be left out.", "The remaining notes are on the crystal's structure and ground state.", "The gap of a halide in r²SCAN is typically 25 to 35% too narrow, by our tests."], "caution": "Some of these results are doubtful; see the notes after them.", "structure": {"cell": {"a": 6.854, "c": 3.837}, "sites": [["Rb", "2c", "1/3", "2/3", 0], ["Th", "1b", 0, 0, 0.5], ["F", "3f", 0.2201, 0, 0], ["F", "3g", 0.6657, 0, 0.5]], "relaxed_in": "r²SCAN", "starting_structure": "a measured one from the Crystallography Open Database"}, "values": {"stable_charges": null, "transition_levels": null, "formation_energy_with_fermi_level_at_valence_band_top_eV": null, "formation_energy_with_fermi_level_in_mid_gap_eV": null}, "ground_state": {"method": "r²SCAN", "program": "our DFT code", "energy_above_hull_meV_per_atom": 0, "magnetic_order": "none"}, "notes_on_the_results": {"notes": ["The defect's levels aren't settled, since at a charge of −1 a run didn't finish or didn't settle.", "The study goes on without counting those runs of the defect, so none of the numbers below is settled. As the Fermi level rises through the gap, the defect's charge goes from 0 to −1, then −2, then −3. (0/−1) isn't settled: at a charge of 0, a further hole may well be held like the one before it, but this method can't show by how much. (−1/−2) isn't settled: at a charge of −1, a state that holds its hole may be missing. (−2/−3) lies 4.25 eV above the valence-band top and 4.47 eV below the conduction-band bottom: its hole traps itself on a single F (one with 5 Rb neighbours). That comes from the closed shell's own orbital, counted from the band edge, which avoids the self-interaction that spreads such a carrier. This level moves with that edge, so HSE06's shift is no part of its depth. It isn't known whether the defect can turn positive.", "At a charge of −3, it has 9 F at 2.79 to 2.90 Å, where Th had 9 F at 2.29 to 2.44 Å. At a charge of −2 the defect has the trapped hole. 96% of its orbital is on one F. The F's 5 bonds to Rb, of 2.77 to 2.88 Å, lengthen by between 0.19 and 0.36 Å.", "Formation energy, not settled: −1.69 eV with the Fermi level in mid-gap (6.65 eV or less at the valence-band top and −14.77 eV at the conduction-band bottom), under the conditions of growth that favour the defect most, with chemical potentials, counted from the elements at 0 K, of −4.68 eV for Rb and −18.98 eV for Th, in equilibrium with F₂ gas at 1000 K and 1 bar and solid Rb₅ThF₉ (structure by analogy). Under the conditions that favour it least, it costs 14.76 eV more. Where the energy is below zero, the defect would form until it had moved the Fermi level.", "At a charge of −2 the defect can capture an electron from the conduction-band bottom, which frees 4.47 eV. Its luminescence isn't settled, since its levels aren't, so these numbers are only for information. The atoms then move, by 5.5 amu^½ Å in mass-weighted distance, and give 1.14 eV to phonons, so the emission peaks at 3.33 eV. Of that relaxation, 0.42 eV is the correction for the cell's size, mostly for the ions' polarisation beyond it. The motion and its forces are only those within the cell. By the forces that set off that motion, the phonons' mean energy is 26 meV, and so the Huang–Rhys factor is 44. That makes the band 0.40 eV wide at half its height in the cold, and 0.60 eV at 300 K. The two states' parabolas cross 2.4 eV up, which is the classical barrier to capture without light. Any error in HSE06's gap passes into these energies.", "At a charge of −1 at least one starting structure didn't settle, or rearranged the whole cell, and is left out. Much of the conduction-band bottom lies on Th, whose 5f levels r²SCAN misplaces, so the defect's levels are less sure than usual.", "These further numbers aren't settled. States at a charge of 0 and −1 aren't counted, since this method can't put a further, loosely held hole on the same footing as the trapped first one. If they are counted, then by r²SCAN's own states, at +3, +1, 0, −1, −2 and −3, without the trapped one, (0/−1) lies 1.47 eV above the valence-band top, and (−1/−2) lies 2.12 eV above the valence-band top."], "on_the_method": {"known_error": "This sort of defect wasn't checked systematically, but donors' levels deeper than 0.1 eV were 0.4 eV from measured ones on average, and anion vacancies' 0.6 eV; formation energies were 0.5 eV off for Schottky and Frenkel pairs, nearly all in halides, and a like calculation of neutral oxygen vacancies was 0.8 eV off."}}, "run_times": {"this_property": ["Our DFT code, r²SCAN single point (9 atoms, 96 k-points): 7 s on 4 vCPUs (AMD EPYC).", "Our DFT code, HSE06 single point with band energies (9 atoms, 45 k-points, bands at 3 k-points): 20 s on 16 vCPUs (AMD EPYC).", "Our DFT code, r²SCAN single point with band energies (9 atoms, 200 k-points, bands at 4 k-points): 10 s on 4 vCPUs (AMD EPYC).", "Our DFT code, r²SCAN DFPT Γ-point phonons, permittivity and Born charges with their ground state (9 atoms, 96 k-points, further k-points of its own for the field's response): 19 s on 16 vCPUs (AMD EPYC).", "pydefect, finite-size charge corrections, 36 runs: 2 to 4 s each on 4 vCPUs, summing to 81 s.", "Its runs, timed or not, include those on the perfect crystal, and any on an element, but not those behind its hull of competing phases."]}}